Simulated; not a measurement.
{"formula": "K3Cu(CN)4", "space_group": "R3c", "property": "refractive index and optical absorption", "method": {"name": "r²SCAN by independent particles, moved to HSE06's gap, without excitons, local fields, phonons or spin–orbit coupling", "program": "dft", "known_error": "In our tests on 54 crystals with direct gaps over 1.2 eV, it missed the refractive index measured below the gap by 3% on average, while Abbe numbers were about a quarter too high, and absorption near the edge was often only half the measured."}, "notes": ["The remaining notes are on the crystal's structure and ground state.", "The gap in r²SCAN is typically 20 to 30% too narrow, by our tests."], "values": {"refractive_index_at_long_wavelengths": 1.62, "electronic_permittivity": 2.64, "refractive_index_at_589_nm": 1.65, "refractive_index_at_589_nm_by_polarisation": {"across c": 1.66, "along c": 1.64}, "birefringence_at_long_wavelengths": 0.015, "birefringence_at_589_nm": 0.017, "abbe_number": 33, "onset_of_direct_absorption_at_1_per_μm_eV": 5.63, "onset_above_band_gap_eV": 0.03, "onset_of_direct_absorption_at_10_per_μm_eV": 5.73, "direct_absorption_at_589_nm_per_μm": 0, "efficiency_of_an_ideal_solar_cell_0.5_μm_thick_by_direct_absorption_percent": 0.0}, "measured": ["Measured: refractive index 1.5215 (at 589 nm, 298 K).", "Measured: refractive index 1.5215 (at 589 nm, in the basal plane).", "Measured: refractive index 1.519 (at 589 nm, along c)."], "structure": {"cell": {"a": 9.64, "c": 17.042}, "sites": [["K", "18b", 0.044, 0.4275, 0], ["Cu", "6a", 0, 0, 0.0567], ["C", "6a", 0, 0, 0.1712], ["C", "18b", 0.0171, 0.1971, 0.5198], ["N", "6a", 0, 0, 0.2399], ["N", "18b", 0.0107, 0.3803, 0.1684]], "relaxed_in": "r²SCAN", "starting_structure": "a calculated one from the Materials Project"}, "ground_state": {"method": "r²SCAN", "program": "dft", "energy_above_hull_meV_per_atom": 44, "magnetic_order": "none"}, "notes_on_the_results": {"notes": ["Every transition is moved up by 1.21 eV, which makes the least direct gap 5.62 eV, as in HSE06. That is also its band gap, to within 0.02 eV.", "The transition across r²SCAN's least direct gap, at Γ, is weak: its Kane energy 2|p|²/m is 0.12 eV, as a mean over polarisations (0.18 across c and 0.00 along c). That is summed over the 2 transitions within about 0.03 eV of the lowest. The first transition at that point whose mean Kane energy is 1 eV or more lies 0.45 eV higher.", "The polarisations' onsets lie close together: their spread, from where one reaches 1 per μm to where all do, is 0.03 eV.", "Up to 13 eV, the mean ε₂, smoothed, has peaks of 3.5 at 6.1 eV, 2.3 at 7.2 eV, 3.2 at 9.5 eV and 2.6 at 12.0 eV.", "The onsets share the error of HSE06's gap. In our tests on crystals other than halides to which it gave 4 to 6 eV, HSE06 missed 14 measured band gaps by 0.4 eV on average, nearly always too narrow, and 28 edges of absorption by as much, either way."]}, "run_times": {"this_property": ["HSE06 single point with band energies (24 atoms, 3×3×3 k-mesh, bands at 4 k-points): 66 s on 16 vCPUs (AMD EPYC).", "r²SCAN single point with independent-particle optics, 2 runs (24 atoms, 50 k-points): 40 s (1 k-point for the optics, 48 empty bands) and 10 min (89 empty bands) on 4 vCPUs (AMD EPYC).", "Together these used 60 vCPU-minutes."]}}